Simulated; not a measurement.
{"formula": "ZrCu4Zn4", "space_group": "I4/mmm", "property": "optical response and colour of a metal", "method": {"name": "r²SCAN", "program": "dft", "known_error": "In our tests on 21 metals, its reflectance near 633 nm missed the measured one by 4 percentage points in the median, but by 19 to 28 in copper, TiN and AuAl₂, and in an earlier test by 38 in VN."}, "notes": ["The spectrum is that of independent particles, without local fields or spin–orbit coupling. The free electrons' damping isn't calculated, but taken as 0.1 eV. The transitions between bands are smeared by 0.1 eV, and their lifetimes, which would smooth peaks and dips, are left out.", "A reflectance is a flat surface's at normal incidence, and the colour is that of its mirror reflection in daylight. They and ε are means over polarisations. The film is free-standing and has that mean ε, and the sunlight is AM1.5G. The sphere is far smaller than the wavelength, and a value for a range is a mean over photon energy.", "r²SCAN puts the filled d bands of Cu too high, so any transitions from them begin too low, in a true metal by some tenths of an eV.", "The lowest plasmon is taken as the first energy at which ε₁ rises through zero with an ε₂ under 2, or under 5 if that zero is sharp. The strongest peak of energy loss can lie far higher. Over 8 eV ε₁ often grazes zero, so the plasmon can be many eV wide, and another zero could have counted. Its energy hasn't been tested against measurement."], "values": {"unscreened_plasma_energy_of_free_electrons_eV": 5.51, "least_unscreened_plasma_energy_over_polarisations_eV": 4.27, "polarisation_of_plasmon_and_onset": "along c", "lowest_plasmon_eV": 13.84, "interband_onset_eV": null, "reflectance_percent": {"450 nm": 57, "550 nm": 61, "633 nm": 62, "650 nm": 61}, "permittivity_at_633_nm": {"ε1": -4.4, "ε2": 25}, "interband_ε2": {"0.5 eV": 72, "0.75 eV": 37, "1 eV": 25, "1.25 eV": 33, "1.5 eV": 28, "2 eV": 24, "3 eV": 13, "5 eV": 8.1}, "plasmonic_quality_−ε1/ε2_at_633_nm": 0.18, "colour_CIELAB": {"L*": 83, "a*": -1, "b*": 4, "C*": 4}, "sunlight_absorbed_by_an_opaque_piece_percent": 35, "daylight_through_a_10_nm_film_percent": 20, "width_of_hyperbolic_range_eV": 0.0, "absorption_of_a_small_sphere_in_water_um2_per_um3": {"400 to 700 nm": 15, "700 to 1350 nm": 4.0}, "mean_interband_ε2_from_800_to_2500_nm": 36}, "structure": {"cell": {"a": 8.378, "c": 3.571}, "sites": [["Zr", "2a", 0, 0, 0], ["Cu", "8h", 0.3253, 0.3253, 0], ["Zn", "8i", 0.3337, 0, 0]], "relaxed_in": "r²SCAN", "starting_structure": "a calculated one from the Alexandria database"}, "ground_state": {"method": "r²SCAN", "program": "dft", "energy_above_hull_meV_per_atom": 120, "magnetic_order": "none"}, "notes_on_the_results": {"notes": ["The free electrons' plasma energy is 5.51 eV (4.3 across c and 7.4 along c). The plasmon is given for light polarised along c, where the crystal conducts best. With the transitions between bands, the lowest plasmon lies at 13.84 eV, where that polarisation's ε₁ rises through zero and ε₂, with the free electrons' part, is 0.89.", "For light polarised along c, the ε₂ of the transitions between bands is already over 1 at 0.3 eV, the lowest energy that is looked at, so no onset is given. A clear window, in which it stays under 1 just above the plasmon, is looked for only where the plasmon lies under 5 eV.", "At 633 nm, depending on the polarisation, it reflects 61% across c and 63% along c, a contrast of 2 points.", "The absorption of a small sphere of it in water has no strong, clear peak between 0.5 and 5 eV, but rises to 64 μm² per μm³ by 5 eV. The sphere's plasmon needs ε₁ near −3.5 and a small ε₂.", "From 0.97 eV to 1.34 eV, ε₁ is negative for one polarisation and positive for another. But to count as hyperbolic it has to be larger in size than ε₂ in both, and no such range is 0.05 eV wide. Within that stretch it comes nearest at 1.12 eV, where ε is 8.8 + 37i across c and −38 + 22i along c."]}, "run_times": {"this_property": ["r²SCAN single point with independent-particle optics (9 atoms, 648 k-points, 115 bands, k·p interpolation between the k-points): 60 s on 4 vCPUs (AMD EPYC)."]}}